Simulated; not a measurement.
{"formula": "TiS2", "space_group": "Fd-3m", "property": "electric field gradients and quadrupole couplings", "method": {"name": "r²SCAN", "program": "dft", "known_error": "In our tests on 74 crystals, 83 quadrupole couplings of various elements lay typically 10% from the measured ones, and within 25% four times in five, though small ones can be far off."}, "notes": ["The gradients are for atoms at rest. Vzz is the tensor's principal value of largest size. A coupling is the size of eQVzz/h, for the isotope's tabulated quadrupole moment Q (Stone, IAEA, INDC(NDS)-0833, 2021).", "The remaining notes are on the crystal's structure and ground state.", "A real form can lie above another if it is made at high pressure or temperature. DFT can also misrank two forms, as r²SCAN puts rutile above anatase, and hcp Co above bcc."], "caution": "Some of these results are doubtful; see the notes after them.", "values": {"sites": {"Ti": {"Vzz_1e21_V_per_m2": 0.87, "asymmetry": 0.0, "Vzz_axis": "along ⟨111⟩", "isotope": "49Ti", "quadrupole_coupling_size_MHz": 5.18, "highest_NQR_line_MHz": 1.11}, "S": {"Vzz_1e21_V_per_m2": -1.45, "asymmetry": 0.0, "isotope": "33S", "quadrupole_coupling_size_MHz": 2.43, "highest_NQR_line_MHz": 1.21}}}, "structure": {"origin_choice": 2, "cell": {"a": 9.813}, "sites": [["Ti", "16c", 0, 0, 0], ["S", "32e", 0.2473, 0.2473, 0.2473]], "relaxed_in": "r²SCAN", "starting_structure": "a calculated one from the Materials Project"}, "ground_state": {"method": "r²SCAN", "program": "dft", "energy_above_hull_meV_per_atom": 17, "magnetic_order": "none"}, "notes_on_the_results": {"notes": ["At S, a coarser mesh of k-points may change the gradient by up to a quarter, or by 0.04 × 10²¹ V/m² where it is small.", "The remaining notes are on the crystal's structure and ground state.", "The crystal lies 17 meV per atom above another structure of this formula, one from the Materials Project in space group P-3m1.", "The ground state's bands, in r²SCAN, touch or overlap only slightly, and that functional can close a real gap."]}, "run_times": {"this_property": ["r²SCAN single point with electric field gradients, 2 runs (12 atoms): 6 s (7×7×7 k-mesh) and 19 s (9×9×9 k-mesh) on 4 vCPUs (Intel Xeon)."]}}